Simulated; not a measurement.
{"material": "LaPd₃ on AlGaN₂(0001)", "family": "contacts to nitride semiconductors", "design": {"semiconductor": "AlGaN2", "face": "(0001)", "contact": "LaPd3"}, "name": "LaPd₃ on AlGaN₂(0001)", "semiconductor": "AlGaN2", "semiconductor_face": "(0001)", "contact": "LaPd3", "contact_structure": "relaxed from COD 1523422", "contact_space_group": "Pm-3m", "spin": "none, so any magnetic order is left out", "terminating_element": null, "segregated_element": null, "method": "Periodic cells of alternating semiconductor and contact, each with two interfaces and its own orientation of the contact, which takes the strain. The learned potential PET-MAD chose each cell's endings and arrangement. Our DFT code then relaxed all but the semiconductor's middle in r²SCAN (PAW, 480 eV). A barrier joins r²SCAN's Fermi level to the bulk's HSE06 band edges through the electrostatic potential in that middle, with spin–orbit coupling in the valence edge. It is the named face's, and the interface energy is the mean of that face's and the opposite one's. The interface energy is against the bulk semiconductor and the strained contact, whose strain energy is the learned potential's, at the chemical potentials given, which are in the middle of any range that is left free, and against the pure element for any added atoms. That with no reservoir has each cell at the potentials that favour it least, of those that the two crystals allow with the difference between the two mixed elements held as given. A relaxation has settled once its forces are under 0.12 eV/Å and the next step promises under 0.03 eV, or once they are under 0.35 eV/Å and two steps have gained under 0.03 eV.", "check_against_measurements": {"summary": "This method failed its comparison with measurements on such contacts. Against published electron barriers of 13 contacts on GaN and AlN, it was 1.16 eV off (root mean square), though studies of n-type and p-type layers differ by more than that among themselves. Within one study, the difference between two contacts was 1.00 eV off, which is worse than the 0.42 eV of predicting none. AlGaN₂, BN, most compounds and interface energies are unchecked. That comparison came before the search was made to favour stoichiometric faces, and a rerun of most of its cases was still worse than predicting none. The calculated gaps of GaN and AlN are 3.15 and 5.61 eV, against a measured 3.43 (Liu et al., MRS Proceedings) and 6.02 (Physical Review B 82, 075208, 2010). So these values are this method's, and aren't known to be a real contact's.", "properties": {}}, "notes": ["across this face the ordered alloy is a stack of pure planes, and each face is tried with only three of its four endings, so which parent compound's layer the contact meets, and a surplus of up to a plane, needn't be a preference", "on this polar face the barrier is rough, as the potential's slope in the semiconductor's middle is followed in a straight line to the face", "every interface is clean and at 0 K; the search lets the outer 3 to 4 Å of each crystal mix, which for a reactive metal can take up most or all of the contact, as that may be only 11 Å thick", "the search is short and can miss the lowest arrangement, and the barriers have no image lowering or band bending", "the k-mesh is shifted to leave out the zone's centre, so states at a band's very edge aren't sampled; a negative barrier means that the Fermi level lies in the band, and its size is rough", "VASP supplied the band edges' small steps from the k-mesh to the true extrema, and the spin–orbit shift", "the two mixed elements' chemical potentials differ as the energies of formation of AlN and GaN do, or as nearly as the contact allows", "in choosing the cells, any more or less N than a stoichiometric face has was priced at whichever end of the semiconductor's range of chemical potentials favours it least", "AlGaN₂ is an ordered crystal, which stands for the alloy with equal parts", "the search could add or remove outer atoms, so the element that meets the contact needn't be the one that usually ends this face"], "electron_barrier_eV": 1.28, "hole_barrier_eV": 2.9, "hse06_band_gap_eV": 4.18, "interface_energy_J_per_m2": 1.26, "interface_energy_with_no_reservoir_J_per_m2": 1.71, "values_are": "means over the cells", "cells_without_a_result": 0, "barrier_standard_error_eV": 0.47, "barrier_standard_error_is": "from these cells' scatter", "chemical_potentials_against_the_elements_eV": {"Al": -2.6, "Ga": -0.65, "N": -0.65, "La": -1.66, "Pd": -0.55}, "cells": [{"contact_face": "(111)", "contact_strains_percent": [5.9, 5.9], "area_angstrom2": 34.3, "formula": "Al16Ga20La6N36Pd15", "electron_barrier_eV": 1.75, "hole_barrier_eV": 2.43, "interface_energy_J_per_m2": 1.23, "rough_electron_barrier_at_the_opposite_face_eV": 3.21, "k_mesh": [6, 6, 1], "largest_force_eV_per_angstrom": 0.116, "relaxation_settled": true, "thickest_mixed_layer_angstrom": 1.4, "contact_atoms": 21, "contact_atoms_over_3.6_angstrom_from_the_semiconductors": 13, "structure_from_the_learned_potential": {"lattice_angstrom": [[6.291, 0.0, 0.0], [-3.145, 5.448, 0.0], [3.135, -1.812, 35.705]], "species": ["Pd", "Pd", "Pd", "La", "La", "Pd", "Pd", "Pd", "N", "N", "N", "N", "Ga", "Ga", "Ga", "Ga", "N", "N", "N", "N", "Al", "Al", "Al", "Al", "N", "N", "N", "N", "Ga", "Ga", "Ga", "Ga", "N", "N", "N", "N", "Al", "Al", "Al", "Al", "N", "N", "N", "N", "Ga", "Ga", "Ga", "Ga", "N", "N", "N", "N", "Al", "Al", "Al", "Al", "N", "N", "N", "N", "Ga", "Ga", "Ga", "Ga", "Al", "N", "N", "N", "N", "Al", "Al", "Al", "N", "N", "N", "Ga", "Ga", "Ga", "N", "La", "Ga", "La", "Pd", "Pd", "Pd", "Pd", "Pd", "La", "Pd", "Pd", "Pd", "La", "Pd"], "cartesian_positions_angstrom": [[1.526, 4.509, -14.958], [0.006, 1.881, -14.957], [-1.511, 4.507, -14.957], [3.152, 1.816, -14.651], [6.296, 0.001, -12.656], [1.384, 2.836, -12.635], [0.004, 5.223, -12.638], [-1.378, 2.836, -12.634], [-0.001, 5.441, -10.523], [1.566, 2.724, -10.518], [-1.568, 2.724, -10.519], [3.144, 5.446, -10.37], [3.146, 1.814, -9.934], [-1.554, 4.528, -9.835], [-0.0, 1.836, -9.832], [1.553, 4.527, -9.835], [3.145, 1.814, -7.917], [-0.0, 1.826, -7.874], [-1.563, 4.533, -7.876], [1.562, 4.533, -7.875], [3.145, 5.446, -7.339], [4.712, 2.719, -7.318], [1.579, 2.719, -7.318], [3.145, 0.006, -7.318], [-0.001, -0.0, -5.432], [-1.576, 2.722, -5.419], [3.144, 0.003, -5.419], [1.574, 2.722, -5.419], [1.574, 4.541, -4.766], [3.145, 1.816, -4.758], [-1.575, 4.541, -4.766], [-0.001, 1.814, -4.766], [1.573, 4.54, -2.798], [3.145, 1.816, -2.798], [-1.573, 4.54, -2.798], [0.0, 1.816, -2.798], [0.0, 0.0, -2.226], [-1.573, 2.724, -2.226], [3.145, 0.0, -2.226], [1.573, 2.724, -2.226], [0.0, 0.0, -0.334], [-1.573, 2.724, -0.334], [3.145, 0.0, -0.334], [1.573, 2.724, -0.334], [1.573, 4.54, 0.334], [3.145, 1.816, 0.334], [-1.573, 4.54, 0.334], [0.0, 1.816, 0.334], [1.573, 4.54, 2.3], [3.145, 1.816, 2.3], [-1.573, 4.54, 2.3], [0.0, 1.816, 2.3], [0.0, 0.0, 2.872], [-1.573, 2.724, 2.872], [3.145, 0.0, 2.872], [1.573, 2.724, 2.872], [-0.001, 0.001, 4.772], [-1.571, 2.727, 4.772], [3.144, -0.003, 4.772], [1.568, 2.727, 4.772], [1.574, 4.542, 5.428], [3.144, 1.817, 5.414], [-1.576, 4.542, 5.428], [-0.001, 1.815, 5.428], [6.29, 0.001, 7.961], [3.145, 1.817, 7.366], [-0.0, 1.808, 7.41], [-1.581, 4.545, 7.409], [1.58, 4.545, 7.409], [4.701, 2.716, 7.954], [1.589, 2.715, 7.956], [3.145, 0.021, 7.953], [4.71, 2.723, 9.829], [1.576, 2.721, 9.83], [3.144, 0.01, 9.826], [-1.513, 4.508, 10.462], [1.508, 4.506, 10.464], [-0.003, 1.886, 10.467], [3.143, 5.448, 9.994], [3.144, 1.817, 11.37], [-0.002, 3.63, 12.694], [3.146, 5.465, 13.67], [3.145, 0.223, 14.113], [1.763, 2.627, 14.116], [4.524, 2.625, 14.117], [1.418, 0.828, 16.233], [3.144, 3.817, 16.239], [-0.004, 3.64, 16.35], [4.868, 0.828, 16.236], [1.631, 4.585, 18.57], [-0.004, 1.751, 18.57], [3.141, 1.823, 18.434], [-1.637, 4.584, 18.573]]}, "structure_relaxed_in_r2scan": {"lattice_angstrom": [[6.291, 0.0, 0.0], [-3.145, 5.448, 0.0], [3.142, -1.811, 35.725]], "species": ["Pd", "Pd", "Pd", "La", "La", "Pd", "Pd", "Pd", "N", "N", "N", "N", "Ga", "Ga", "Ga", "Ga", "N", "N", "N", "N", "Al", "Al", "Al", "Al", "N", "N", "N", "N", "Ga", "Ga", "Ga", "Ga", "N", "N", "N", "N", "Al", "Al", "Al", "Al", "N", "N", "N", "N", "Ga", "Ga", "Ga", "Ga", "N", "N", "N", "N", "Al", "Al", "Al", "Al", "N", "N", "N", "N", "Ga", "Ga", "Ga", "Ga", "Al", "N", "N", "N", "N", "Al", "Al", "Al", "N", "N", "N", "Ga", "Ga", "Ga", "N", "La", "Ga", "La", "Pd", "Pd", "Pd", "Pd", "Pd", "La", "Pd", "Pd", "Pd", "La", "Pd"], "cartesian_positions_angstrom": [[1.504, 4.508, -14.962], [-0.005, 1.897, -14.962], [-1.535, 4.521, -14.955], [3.141, 1.821, -14.617], [6.273, 0.011, -12.668], [1.375, 2.84, -12.633], [-0.011, 5.221, -12.622], [-1.38, 2.85, -12.622], [0.008, 5.446, -10.51], [1.579, 2.722, -10.513], [-1.566, 2.72, -10.51], [3.151, 5.446, -10.406], [3.149, 1.815, -9.919], [-1.545, 4.525, -9.841], [0.008, 1.84, -9.84], [1.556, 4.522, -9.84], [3.148, 1.815, -7.902], [0.003, 1.822, -7.872], [-1.563, 4.535, -7.872], [1.569, 4.535, -7.872], [3.148, 5.447, -7.33], [4.715, 2.719, -7.317], [1.581, 2.719, -7.317], [3.148, 0.006, -7.317], [0.001, -0.001, -5.424], [-1.573, 2.722, -5.416], [3.147, 0.002, -5.416], [1.576, 2.722, -5.416], [1.575, 4.54, -4.769], [3.146, 1.816, -4.764], [-1.572, 4.54, -4.769], [0.001, 1.815, -4.769], [1.573, 4.54, -2.798], [3.145, 1.816, -2.798], [-1.573, 4.54, -2.798], [0.0, 1.816, -2.798], [0.0, 0.0, -2.226], [-1.573, 2.724, -2.226], [3.145, 0.0, -2.226], [1.573, 2.724, -2.226], [0.0, 0.0, -0.334], [-1.573, 2.724, -0.334], [3.145, 0.0, -0.334], [1.573, 2.724, -0.334], [1.573, 4.54, 0.334], [3.145, 1.816, 0.334], [-1.573, 4.54, 0.334], [0.0, 1.816, 0.334], [1.573, 4.54, 2.3], [3.145, 1.816, 2.3], [-1.573, 4.54, 2.3], [0.0, 1.816, 2.3], [0.0, 0.0, 2.872], [-1.573, 2.724, 2.872], [3.145, 0.0, 2.872], [1.573, 2.724, 2.872], [0.0, 0.0, 4.768], [-1.569, 2.727, 4.77], [3.145, -0.004, 4.77], [1.569, 2.727, 4.77], [1.576, 4.542, 5.427], [3.145, 1.817, 5.412], [-1.576, 4.542, 5.428], [0.0, 1.813, 5.427], [6.29, 0.002, 7.972], [3.146, 1.817, 7.358], [0.0, 1.808, 7.398], [-1.58, 4.546, 7.401], [1.581, 4.546, 7.398], [4.706, 2.716, 7.951], [1.586, 2.718, 7.954], [3.148, 0.018, 7.951], [4.718, 2.722, 9.821], [1.576, 2.724, 9.819], [3.149, 0.005, 9.82], [-1.514, 4.508, 10.463], [1.512, 4.504, 10.503], [0.003, 1.889, 10.502], [3.145, 5.45, 9.963], [3.145, 1.819, 11.339], [0.022, 3.622, 12.695], [3.126, 5.464, 13.776], [3.132, 0.215, 14.12], [1.764, 2.618, 14.143], [4.528, 2.634, 14.122], [1.423, 0.834, 16.254], [3.139, 3.808, 16.255], [-0.006, 3.641, 16.412], [4.839, 0.843, 16.245], [1.638, 4.607, 18.594], [-0.021, 1.733, 18.594], [3.124, 1.834, 18.492], [-1.653, 4.592, 18.593]]}}, {"contact_face": "(111)", "contact_strains_percent": [5.9, 5.9], "area_angstrom2": 34.3, "formula": "Al16Ga19La6N35Pd14", "electron_barrier_eV": 0.81, "hole_barrier_eV": 3.37, "interface_energy_J_per_m2": 1.29, "rough_electron_barrier_at_the_opposite_face_eV": 2.74, "k_mesh": [6, 6, 1], "largest_force_eV_per_angstrom": 0.118, "relaxation_settled": true, "thickest_mixed_layer_angstrom": 0.0, "contact_atoms": 20, "contact_atoms_over_3.6_angstrom_from_the_semiconductors": 16, "structure_from_the_learned_potential": {"lattice_angstrom": [[6.291, 0.0, 0.0], [-3.145, 5.448, 0.0], [-1.6, -0.931, 35.156]], "species": ["Pd", "Pd", "Pd", "La", "Pd", "La", "N", "N", "N", "N", "Ga", "Ga", "Ga", "Ga", "N", "N", "N", "N", "Al", "Al", "Al", "Al", "N", "N", "N", "N", "Ga", "Ga", "Ga", "Ga", "N", "N", "N", "N", "Al", "Al", "Al", "Al", "N", "N", "N", "N", "Ga", "Ga", "Ga", "Ga", "N", "N", "N", "N", "Al", "Al", "Al", "Al", "N", "N", "N", "N", "Ga", "Ga", "Ga", "Ga", "Al", "N", "N", "N", "N", "Al", "Al", "Al", "N", "N", "N", "Ga", "Ga", "Ga", "La", "Pd", "La", "Pd", "Pd", "Pd", "Pd", "La", "Pd", "Pd", "Pd", "La", "Pd", "Pd"], "cartesian_positions_angstrom": [[0.085, 1.766, -14.535], [3.053, 1.765, -14.537], [-1.573, 4.642, -14.533], [1.572, 4.542, -13.899], [-1.578, 2.718, -12.634], [1.571, 0.91, -12.172], [1.571, 2.695, -10.548], [0.022, 0.011, -10.55], [4.717, 2.721, -10.526], [3.12, 0.012, -10.549], [1.572, 4.538, -9.955], [-0.031, 1.831, -9.818], [3.174, 1.832, -9.819], [-1.574, 4.504, -9.82], [1.573, 4.539, -7.929], [-0.007, 1.819, -7.872], [-1.573, 4.53, -7.873], [3.152, 1.819, -7.872], [0.011, 5.44, -7.332], [3.134, 5.441, -7.332], [1.573, 2.736, -7.332], [4.718, 2.723, -7.291], [-0.003, -0.001, -5.431], [-1.574, 2.724, -5.408], [3.146, -0.001, -5.432], [1.572, 2.726, -5.431], [1.572, 4.54, -4.763], [3.141, 1.814, -4.763], [-1.573, 4.544, -4.763], [0.002, 1.814, -4.763], [1.573, 4.54, -2.798], [3.145, 1.816, -2.798], [-1.573, 4.54, -2.798], [0.0, 1.816, -2.798], [0.0, 0.0, -2.226], [-1.573, 2.724, -2.226], [3.145, 0.0, -2.226], [1.573, 2.724, -2.226], [0.0, 0.0, -0.334], [-1.573, 2.724, -0.334], [3.145, 0.0, -0.334], [1.573, 2.724, -0.334], [1.573, 4.54, 0.334], [3.145, 1.816, 0.334], [-1.573, 4.54, 0.334], [0.0, 1.816, 0.334], [1.573, 4.54, 2.3], [3.145, 1.816, 2.3], [-1.573, 4.54, 2.3], [0.0, 1.816, 2.3], [0.0, 0.0, 2.872], [-1.573, 2.724, 2.872], [3.145, 0.0, 2.872], [1.573, 2.724, 2.872], [-0.002, 0.001, 4.805], [-1.579, 2.722, 4.776], [3.144, 0.007, 4.776], [1.577, 2.722, 4.776], [1.552, 4.53, 5.401], [3.144, 1.817, 5.451], [-1.555, 4.53, 5.401], [-0.001, 1.839, 5.401], [-0.0, 0.0, 7.658], [3.145, 1.816, 7.414], [1.564, 4.535, 7.407], [-1.565, 4.535, 7.406], [-0.001, 1.827, 7.407], [3.144, 0.018, 8.021], [1.587, 2.716, 8.022], [4.701, 2.716, 8.021], [3.144, -0.019, 9.88], [1.553, 2.735, 9.88], [4.731, 2.734, 9.879], [-0.004, 1.846, 10.541], [-1.543, 4.522, 10.549], [1.545, 4.527, 10.545], [3.139, 1.817, 11.462], [0.006, -0.002, 12.101], [-0.039, 3.609, 13.884], [4.587, 0.947, 14.056], [3.116, 3.496, 14.055], [1.676, 0.965, 14.062], [1.455, 2.762, 16.234], [3.122, 5.431, 16.298], [4.783, 2.758, 16.233], [-0.022, 5.318, 16.237], [-1.449, 4.43, 18.545], [3.115, 1.796, 18.482], [1.398, 4.432, 18.55], [-0.026, 1.969, 18.546]]}, "structure_relaxed_in_r2scan": {"lattice_angstrom": [[6.291, 0.0, 0.0], [-3.145, 5.448, 0.0], [-1.591, -0.925, 35.159]], "species": ["Pd", "Pd", "Pd", "La", "Pd", "La", "N", "N", "N", "N", "Ga", "Ga", "Ga", "Ga", "N", "N", "N", "N", "Al", "Al", "Al", "Al", "N", "N", "N", "N", "Ga", "Ga", "Ga", "Ga", "N", "N", "N", "N", "Al", "Al", "Al", "Al", "N", "N", "N", "N", "Ga", "Ga", "Ga", "Ga", "N", "N", "N", "N", "Al", "Al", "Al", "Al", "N", "N", "N", "N", "Ga", "Ga", "Ga", "Ga", "Al", "N", "N", "N", "N", "Al", "Al", "Al", "N", "N", "N", "Ga", "Ga", "Ga", "La", "Pd", "La", "Pd", "Pd", "Pd", "Pd", "La", "Pd", "Pd", "Pd", "La", "Pd", "Pd"], "cartesian_positions_angstrom": [[0.097, 1.764, -14.548], [3.049, 1.767, -14.55], [-1.574, 4.649, -14.547], [1.572, 4.546, -14.018], [-1.576, 2.723, -12.647], [1.572, 0.911, -12.172], [1.573, 2.696, -10.536], [0.025, 0.015, -10.537], [4.719, 2.724, -10.511], [3.121, 0.015, -10.537], [1.573, 4.541, -9.976], [-0.034, 1.836, -9.818], [3.18, 1.836, -9.818], [-1.572, 4.501, -9.819], [1.572, 4.54, -7.931], [-0.005, 1.819, -7.864], [-1.573, 4.534, -7.866], [3.15, 1.819, -7.865], [0.013, 5.44, -7.33], [3.132, 5.44, -7.33], [1.573, 2.739, -7.33], [4.718, 2.724, -7.291], [-0.002, -0.002, -5.422], [-1.572, 2.724, -5.402], [3.148, -0.002, -5.422], [1.573, 2.727, -5.422], [1.573, 4.54, -4.767], [3.142, 1.814, -4.768], [-1.572, 4.544, -4.768], [0.004, 1.814, -4.768], [1.573, 4.54, -2.798], [3.145, 1.816, -2.798], [-1.573, 4.54, -2.798], [0.0, 1.816, -2.798], [0.0, 0.0, -2.226], [-1.573, 2.724, -2.226], [3.145, 0.0, -2.226], [1.573, 2.724, -2.226], [0.0, 0.0, -0.334], [-1.573, 2.724, -0.334], [3.145, 0.0, -0.334], [1.573, 2.724, -0.334], [1.573, 4.54, 0.334], [3.145, 1.816, 0.334], [-1.573, 4.54, 0.334], [0.0, 1.816, 0.334], [1.573, 4.54, 2.3], [3.145, 1.816, 2.3], [-1.573, 4.54, 2.3], [0.0, 1.816, 2.3], [0.0, 0.0, 2.872], [-1.573, 2.724, 2.872], [3.145, 0.0, 2.872], [1.573, 2.724, 2.872], [-0.001, -0.0, 4.787], [-1.576, 2.722, 4.772], [3.144, 0.003, 4.772], [1.575, 2.722, 4.771], [1.561, 4.533, 5.415], [3.144, 1.816, 5.446], [-1.563, 4.533, 5.416], [-0.001, 1.828, 5.415], [-0.003, -0.0, 7.776], [3.143, 1.816, 7.396], [1.567, 4.537, 7.399], [-1.571, 4.538, 7.4], [-0.002, 1.82, 7.399], [3.144, 0.013, 8.02], [1.581, 2.717, 8.021], [4.705, 2.717, 8.019], [3.146, -0.051, 9.868], [1.525, 2.748, 9.871], [4.761, 2.744, 9.867], [-0.003, 1.817, 10.57], [-1.556, 4.528, 10.579], [1.566, 4.536, 10.572], [3.142, 1.814, 11.414], [0.005, -0.007, 12.163], [-0.007, 3.614, 13.827], [4.57, 0.972, 14.034], [3.136, 3.463, 14.036], [1.709, 0.976, 14.04], [1.464, 2.766, 16.196], [3.132, 5.435, 16.223], [4.803, 2.767, 16.195], [-0.012, 5.318, 16.197], [-1.452, 4.445, 18.523], [3.13, 1.8, 18.442], [1.418, 4.444, 18.524], [-0.016, 1.963, 18.522]]}}], "notes_on_the_results": {"notes": ["the search could add or remove atoms at the chemical potentials given, as if from a reservoir, and the interface energy includes what that gained; had the two crystals been their only source, with pure elements left over or the alloy's proportions shifted, the same cells would give 1.71 J/m², or less if those elements reacted in turn"]}, "run_times": ["structure search with the learned potential PET-MAD, 2 runs (90 to 93 atoms): 405 to 456 s each on 16 vCPUs (Intel Xeon).", "r²SCAN relaxation in our DFT code, 2 runs (90 to 93 atoms): 208 to 282 s each on 16 vCPUs (Intel Xeon).", "r²SCAN single point in our DFT code (93 atoms): 573 s on 16 vCPUs (Intel Xeon).", "r²SCAN single point in our DFT code (90 atoms): 156 s on 16 vCPUs (Intel Xeon)."]}